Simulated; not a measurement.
{"formula": "HfCoNiSn", "space_group": "F-43m", "property": "magnetocrystalline anisotropy and orbital moments", "method": {"name": "r²SCAN with spin–orbit coupling, in the projected form, by second variation, summed by tetrahedra", "program": "dft", "known_error": "On 20 ferromagnetic metals in our tests, given their measured structures and orders, it had the measured easy direction for 16 and the anisotropy constant within a factor of two for 10, but another order can reverse its sign. r²SCAN has no unique form for spins that can tilt. On 60 random magnets with small cells, in the DFT code but with smearing, older PAW data and coarser k-meshes, the spin–orbit part in its multicollinear form, which we trust less, differed from the projected form's by a median of 21%, and had the other sign for 6. In the projected form, second variation came within 10% of self-consistent runs for 56 of the 58 of those that had both."}, "notes": ["In the calculated order, spins are opposed in half of the Co–Co pairs at 4.41 Å and in all at 6.24 Å. The real crystal's pattern can be another.", "The anisotropy is for 0 K, and includes the dipolar energy. We haven't tested the orbital moments against measurements.", "The remaining notes are on the crystal's structure and ground state.", "r²SCAN puts the magnetic metals Cr, Fe and Co too low in energy beside many of their compounds, so one that has been made can seem unstable, most of all where that element is among its competing phases.", "r²SCAN can give a metal moments that are too large, or that the real one lacks, and can choose the wrong order."], "caution": "Some of these results are doubtful; see the notes after them.", "structure": {"cell": {"a": 6.244}, "sites": [["Hf", "4a", 0, 0, 0], ["Co", "4c", 0.25, 0.25, 0.25], ["Ni", "4d", 0.75, 0.75, 0.75], ["Sn", "4b", 0.5, 0.5, 0.5]], "relaxed_in": "r²SCAN", "starting_structure": "a calculated one from the Open Quantum Materials Database"}, "values": {"anisotropy_constant_MJ_per_m3": -0.11, "anisotropy_energy_meV_per_magnetic_atom": -0.041, "easy_plane_at_right_angles_to": "[1 −1 1]", "direction_is_clear_of_the_k_point_error": true, "orbital_moments_μB": {"spins along [1 −1 1]": {"Hf": 0.0, "Co": 0.069, "Ni": 0.013}, "spins along [110]": {"Hf": 0.004, "Co": 0.075, "Ni": 0.013}}}, "ground_state": {"method": "r²SCAN", "program": "dft", "energy_above_hull_meV_per_atom": 131, "magnetic_order": "antiferromagnetic"}, "notes_on_the_results": {"notes": ["Spin–orbit coupling is added to the collinear state by second variation. In r²SCAN the spin moments within atomic spheres are Co ±1.44, Ni ±0.15 μB.", "The spins lie in the plane at right angles to [1 −1 1]. Along [1 −1 1] they cost 0.041 meV per magnetic atom more, so K = −0.108 MJ/m³, to within about 0.006 from the k-points and how they are summed. The order has less symmetry than the crystal, and this is for the domain whose spins are reversed by the shortest step along [101] and kept by that along [011].", "In meV per magnetic atom, the energy along [110] less that along [1 −1 1] is made of −0.0366 from spin–orbit coupling in second variation with smearing, +0.0044 from removing the smearing and −0.0087 from the dipolar fields between the atoms (without a sample's shape). Half the change in each element's spin–orbit energy is Hf −0.0051, Co −0.1108, Ni +0.0473, Sn +0.0379. That splits what two elements cause together equally between them, and would add up to the first part if second order were exact.", "Orbital moments are means over a site's atoms, projected on orthogonalised (Löwdin) atomic orbitals, in second variation, and positive where parallel to the atom's spin.", "The elements' parts nearly cancel, so second variation may be far off a self-consistent result.", "The dipolar part is summed over the spin density of the run without spin–orbit coupling. It leaves out each atom's field on itself, taking an atom to be all the points that lie nearest to it. With touching spheres as the atoms, it would be −0.0089 meV per magnetic atom, in place of −0.0087.", "In its projected form, r²SCAN sees the spin density only along the direction that is being tested, so a tilt of the spins away from that direction has no exchange field.", "The finest k-mesh has 3,136 points. The directions' energies are summed on it by tetrahedra, which have no smearing but converge more slowly with the k-mesh. The density, the spin and orbital moments and the elements' shares have a Gaussian smearing of 0.1 eV. The PAW data and the cutoff, of 561 eV, are the defaults of the DFT code.", "The remaining notes are on the crystal's structure and ground state.", "In its magnetic order, a distortion strains the crystal by up to 0.3% and shifts atoms by up to 0.02 Å, which is averaged out in the structure that is given."]}, "run_times": {"this_property": ["r²SCAN single point (8 atoms, 392 k-points, spin-polarised): 22 s on 4 vCPUs (Intel Xeon).", "NumPy and SciPy, dipolar sum over the spin density: 3 s on 4 vCPUs (Intel Xeon).", "r²SCAN single point with force-theorem magnetic anisotropy, continued from the converged state, 2 runs (8 atoms, 392 k-points, spin-polarised): 83 s and 4.5 min (3,136-point k-mesh for the non-self-consistent bands) on 4 vCPUs (Intel Xeon).", "Together these used 25 vCPU-minutes."]}}